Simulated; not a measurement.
{"formula": "Cd2SeS", "space_group": "P3m1", "property": "point defect", "of": {"defect": "S vacancy"}, "method": {"name": "HSE06 supercell at one k-point, with the atoms held where r²SCAN+rVV10 left them after a search in PBEsol, and corrected for its size", "program": "VASP 6.6.1, with our DFT code for the band gap and the permittivities, and pydefect 0.10.1 for the correction", "known_error": "Seven anion vacancies' levels were 0.5 eV from measured ones on average."}, "notes": ["Charges from +2 to 0 were calculated, in a supercell of 48 atoms whose images lie 10.9 Å apart. There, at one mean-value k-point, away from Γ, VASP relaxed seven defect structures with PBEsol, and then, with r²SCAN+rVV10, the best at each charge that the defect held. A relaxation stops, often at its first step in the second functional, once it is predicted to gain under 4 meV more in the first or 8 meV in the second, and that gain is counted. One that runs out of steps may have up to 50 meV left. The size correction (after Kumagai and Oba) uses a static permittivity of 9.1 to 9.6 by axis.", "The remaining notes are on the crystal's structure and ground state.", "The gap in r²SCAN+rVV10 is typically 20 to 30% too narrow, by our tests."], "caution": "Some of these results are doubtful; see the notes after them.", "values": {"host_band_gap_eV": 1.73, "stable_charges": [2, 0], "further_charges_may_be_stable": true, "transition_levels": [{"charges": "+2/0", "above_valence_band_eV": 1.1, "below_conduction_band_eV": 0.63}]}, "structure": {"cell": {"a": 4.227, "c": 6.896}, "sites": [["Cd", "1a", 0, 0, 0], ["Cd", "1b", "1/3", "2/3", 0.4787], ["Se", "1a", 0, 0, 0.6162], ["S", "1b", "1/3", "2/3", 0.111]], "relaxed_in": "r²SCAN+rVV10", "starting_structure": "a calculated one from the Materials Project"}, "ground_state": {"method": "r²SCAN+rVV10", "program": "our DFT code", "energy_above_hull_meV_per_atom": 7, "magnetic_order": "none"}, "notes_on_the_results": {"notes": ["VASP then ran HSE06 on three of the defect's structures and on the perfect cell, with the atoms held. Those are the states that were stable in r²SCAN or might become so, and the hybrid hasn't tested any other charge. The valence-band top is the perfect cell's highest level, moved by r²SCAN's step from its k-point to the true top, and the gap of 1.7 eV is HSE06's by our DFT code.", "As the Fermi level rises through the gap, the defect's charge goes from +2 to 0. (+2/0) lies 1.10 eV above the valence-band top and 0.63 eV below the conduction-band bottom. It takes more than one electron at once (negative U), and there the charge +1 lies 0.50 eV higher. No negative state was found to be stable in the gap.", "Counting from the valence-band top, the study from r²SCAN+rVV10's energies, in the same gap, has (+2/0) at 0.85 eV.", "At a charge of +2, its 4 nearest Cd (at first 2.55 Å away) move about 0.7 Å outwards. At a charge of 0, its 4 nearest Cd (at first 2.55 Å away) move by up to 0.7 Å outwards and 0.7 Å inwards.", "No run was made at a negative charge, since the search stops where PBEsol shows no level of the defect's own for more electrons, so such a state isn't ruled out."]}, "run_times": {"this_property": ["Our DFT code, r²SCAN single point, 2 runs (4 atoms): 7 s (144 k-points) and 11 s (450 k-points) on 4 vCPUs (AMD EPYC).", "Our DFT code, r²SCAN single point with band energies, 3 runs (4 atoms): from 7 s (144 k-points, bands at 3 k-points) to 11 s (240 k-points, bands at 4 k-points) on 4 vCPUs (AMD EPYC), summing to 28 s.", "Our DFT code, HSE06 single point (4 atoms, 196 k-points): 14 s on 16 vCPUs (AMD EPYC).", "Our DFT code, r²SCAN DFPT Γ-point phonons, permittivity and Born charges with their ground state (4 atoms, 243 k-points, further k-points of its own for the field's response): 39 s on 16 vCPUs (AMD EPYC).", "pydefect, finite-size charge corrections, 8 runs: 2 to 3 s each on 4 vCPUs, summing to 18 s.", "Its runs, timed or not, include those on the perfect crystal, and the semilocal search for the defect's structures."]}}